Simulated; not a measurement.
{"formula": "Ca5GaAl2", "space_group": "I4/mcm", "property": "plasma frequency and Fermi velocity", "method": {"name": "r²SCAN", "program": "The DFT code and BoltzTraP2 26.3.1", "known_error": "In our tests on 28 metals, its plasma frequencies missed the measured ones by 13% in the median and were mostly too high, most of all in the magnets Fe and FeSn, at 1.7 and 2.6 times the measured."}, "notes": ["BoltzTraP2 interpolated the bands from 301 irreducible k-points. The sums over the Fermi surface are at 300 K, without spin–orbit coupling. The plasma frequency is Drude's, unscreened. All electrons are taken to have one mean free path λ, which isn't calculated. Correlations that make electrons heavier are left out.", "These are the figures of the magnetic order that is given, and can change much with that order."], "caution": "The crystal's structure or ground state is in some doubt; see the notes after the results.", "structure": {"cell": {"a": 8.07, "c": 14.97}, "sites": [["Ca", "4c", 0, 0, 0], ["Ca", "16l", 0.1768, 0.6768, 0.1461], ["Ga", "4a", 0, 0, 0.25], ["Al", "8h", 0.3889, 0.8889, 0]], "relaxed_in": "r²SCAN", "starting_structure": "a calculated one from the Alexandria database"}, "values": {"plasma_frequency_eV": 2.32, "rms_fermi_velocity_1e5_m_per_s": 3.22, "resistivity_times_mean_free_path_1e-16_ohm_m2": 32.2, "lowest_plasma_frequency_eV": 2.06, "highest_plasma_frequency_eV": 2.77, "resistivity_times_mean_free_path_along_best_axis_1e-16_ohm_m2": 24.4, "resistivity_times_mean_free_path_along_worst_axis_1e-16_ohm_m2": 38.2, "spin_polarisation_of_current_percent": 14}, "ground_state": {"method": "r²SCAN", "program": "dft", "energy_above_hull_meV_per_atom": 46, "magnetic_order": "ferromagnetic", "kind_of_order_is_decided_in_this_method": false}, "notes_on_the_results": {"notes": ["The plasma frequency is 2.06 eV in the ab plane and 2.77 along c, with a root mean square of 2.32.", "The resistivity times λ is 38.2 × 10⁻¹⁶ Ω m² in the ab plane and 24.4 along c, with a harmonic mean of 32.2.", "The mean plasma frequency is 1.76 eV for the majority spin and 1.52 eV for the minority spin, which add in squares. In these sums the two spins have 0.33 and 0.27 states per eV and atom, with root-mean-square velocities of 3.29 and 3.14 × 10⁵ m/s. With one relaxation time, the current's spin polarisation is 14%, in favour of the majority spin.", "The remaining notes are on the crystal's structure and ground state.", "The magnetic order is undecided, since no order with opposed spins was tried. DFT often gives a metal weak moments that the real one lacks, so this one's may not be real."]}, "run_times": {"this_property": ["r²SCAN single point with band energies, 7 runs (16 atoms, 200 k-points, spin-polarised): from 40 s (bands at 50 k-points) to 96 s (bands at 320 k-points) on 16 vCPUs (AMD EPYC), summing to 7.8 min.", "BoltzTraP2, band interpolation and Boltzmann transport, 4 runs (16 atoms, 19 bands): from 4 s (22 irreducible k-points) to 6 s (301 irreducible k-points) on 4 vCPUs, summing to 19 s.", "Together these used 2.1 vCPU-hours."]}}